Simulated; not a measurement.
{"formula": "Ti3FePt12", "space_group": "P4/mmm", "property": "Bader charges", "method": {"name": "r²SCAN, with Bader's analysis of the density", "program": "our DFT code", "known_error": "In our tests on over 100 crystals, our DFT code's and VASP's mean charges of an element differed by 0.01 e in the median, and by about 0.3 e at most, in perchlorates, where our DFT code's match a calculation with all the electrons."}, "notes": ["Sites are numbered by element in the order of the structure's list, and are given only where an element's atoms differ by 0.05 e or more.", "A Bader charge is not an oxidation state: in a salt it's usually smaller, and in an alloy it also counts how the atoms share the space.", "Our own script averages the atoms' charges, and gives any maximum of the density on a bond between two like atoms of a non-metal or metalloid to those atoms.", "Electrons between the atoms, as in an electride, count as an atom's unless the density has a maximum there.", "The values leave out spin–orbit coupling.", "The remaining notes are on the crystal's structure and ground state.", "r²SCAN can give a metal moments that are too large, or that the real one lacks, and can choose the wrong order."], "structure": {"cell": {"a": 3.911, "c": 15.653}, "sites": [["Ti", "1a", 0, 0, 0], ["Ti", "2g", 0, 0, 0.2543], ["Fe", "1b", 0, 0, 0.5], ["Pt", "1c", 0.5, 0.5, 0], ["Pt", "1d", 0.5, 0.5, 0.5], ["Pt", "2h", 0.5, 0.5, 0.2496], ["Pt", "4i", 0, 0.5, 0.1248], ["Pt", "4i", 0, 0.5, 0.3742]], "relaxed_in": "r²SCAN", "starting_structure": "a calculated one from the Alexandria database"}, "values": {"mean_charges_e": {"Ti": 1.7, "Fe": 1.03, "Pt": -0.51}, "charges_of_unlike_sites_e": {"Pt1": -0.56, "Pt2": -0.4, "Pt3": -0.54, "Pt4": -0.55, "Pt5": -0.48}, "mean_basin_volumes_Å3": {"Ti": 8.7, "Fe": 9.8, "Pt": 16.9}}, "ground_state": {"method": "r²SCAN", "program": "our DFT code", "energy_above_hull_meV_per_atom": 0, "magnetic_order": "antiferromagnetic"}, "run_times": {"this_property": ["Our DFT code, r²SCAN single point with Bader charges (32 atoms, 320 k-points, spin-polarised): 4.0 min on 16 vCPUs (Intel Xeon)."]}}